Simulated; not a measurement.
{"film": "amorphous In–Ga–Zn oxide (In:Ga:Zn = 3:1:1)", "defect": "one added H", "method": "Plane-wave PAW DFT in VASP 6.6.1, with the potentials In_d, Ga_d_GW, Zn, O and H, at 450 eV, in a periodic amorphous cell of about 72 metal atoms, made self-consistent at the one k-point (¼, ¼, ¼). Each run begins with a rough one in PBEsol, which in a charged cell gives a BRMIX warning, as it starts from neutral atoms. Every run is a single point at a structure that r²SCAN relaxed in our DFT code, in a cell that a learned potential had quenched. A defect's structure is a minimum from a search about one site. It needn't be the lowest there, nor its charge the stable one. The cell has one defect for about 100 O, and a uniform background cancels any charge. Its O are matched to the perfect film's by the least movement, which also names any vacant site, and a distance from the defect is from the nearest of that site and its H. r²SCAN and LAK are meta-GGAs, and HSE06 is a screened hybrid. A quadrupole coupling, as NMR sees it, is C_Q = eQV_zz/h, where V_zz is the largest principal value in size of the electric field gradient at the nucleus, with the atoms at rest and no spin. η is that tensor's asymmetry, from 0 to 1, and near 1 the sign of C_Q means little. Q is 2.85783 for ²H, −25.58 for ¹⁷O, 772 for ¹¹⁵In, 107 for ⁷¹Ga and 122 for ⁶⁷Zn, in mb (Pyykkö, Mol. Phys. 116, 1328, 2018), the last good to 8%. The cores are frozen, so their polarisation is left out. The atoms described are any H, any hydroxyl's O, the nearest metal to any H on metal and, where electrons are trapped, the nearby metal or pair of metals whose spheres gain most s electrons in r²SCAN. Beside an H, those must also match the metals that hold the electrons in our DFT code. If that leaves no O or no metal, the most changed one is added, which is that within 4 Å whose 1s level the defect moves most, up or down. In, Ga and Zn count as bonded to O within 2.65, 2.35 and 2.5 Å, and to H within 2.45, 2.2 and 2.25, and H to O within 1.3.", "film's_making": "The film is modelled by 8 cubic, periodic and stoichiometric cells of 168 atoms, with no surface and no hydrogen of their own. A learned potential cooled each from a melt, at 10 K/ps from 1,900 to 700 K, at no pressure. r²SCAN relaxed the cells to zero pressure, though a cube keeps a shear stress of about 1 GPa, and aged them: it put a vacancy (neutral, and +2) or a proton at each O, or a hydride beside each metal atom, relaxed, undid that and relaxed again, and kept any form that was over 0.04 eV lower with no O–O or metal–metal bond. A wider search can still find lower ones. A sputtered or ALD film isn't made so, and its structure may differ.", "known_errors": "Against PySCF's r²SCAN with all electrons in 11 small molecules, the gradients at In, Ga and Zn were on average 10 to 12% too small with the usual potentials, and 2 to 4% with semicore ones, which free the next s and p shells. With either they were about 4% too small at O, and 3% too large at H. In four cells of amorphous InGaZnO₄, semicore potentials raised In's by 10%, Ga's by 9% and Zn's by 4%. No value here is corrected for that. In five defects' cells with the usual potentials, a cutoff of 600 eV or four k-points moved an element's in r²SCAN by under 1% on average. No larger cell was tried, and no second code has repeated a film.", "lab_check": "Against seven measured couplings of Zn, Ga and O in crystalline oxides and hydroxides, r²SCAN's median miss was 20%, which misses our bar of 15%, LAK's 20% and HSE06's 18%. r²SCAN's were 20 to 26% too small at three Ga, 43% at the one Zn, and up to 17% too large at three O. With semicore potentials, which we tried afterwards, its median miss was 18%. We found none at In or H, or in a film.", "series": "Quadrupole couplings: added H atoms in amorphous In–Ga–Zn oxide (In:Ga:Zn = 3:1:1)", "cell": {"name": "cell 5, site 117", "atoms_with_no_defect": "In42 Ga14 Zn14 O98", "side_Å": 13.07, "film's_density_g/cm³": 6.27}, "charge": "−1", "hydrogen_is": "a hydroxyl", "atoms_within_4_Å_of_the_defect_or_described_below,_by_their_numbers_in_this_cell,_xyz_in_Å": "H 168: 0.00 0.00 0.00; O 117: -0.32 0.46 -0.80; O 115: 1.00 -1.35 0.88; In 28: 1.40 1.69 -1.04; O 70: 1.61 1.55 0.99; In 3: -2.15 1.54 -0.42; In 12: -0.59 -2.16 -1.48; O 98: -1.58 -2.19 0.43; O 86: -2.30 0.74 1.53; In 41: 1.90 -0.09 2.29; Ga 54: -2.71 -1.00 1.40; O 158: 2.74 0.12 -1.70; In 18: -0.24 -2.50 2.13; O 100: -3.26 -0.15 -1.04; In 23: 2.53 -2.66 0.41; O 136: 0.79 -0.23 -3.68; O 85: 0.46 -1.06 3.60; O 124: 0.15 3.67 -1.01; O 108: 1.19 -3.39 -1.27; O 103: -2.12 2.14 -2.47; O 155: 3.70 -0.52 1.27; Zn 68: -0.42 -1.76 -3.97", "about_this_form": ["This form is a minimum in r²SCAN, but not in HSE06. Relaxing it in HSE06 in our DFT code led to another structure, with a move of 0.8 Å and a formation energy about 0.1 eV lower. All values here, HSE06's included, are at r²SCAN's structure.", "A wider search in r²SCAN has since found a lower form at this site and charge.", "In r²SCAN this form's highest filled level lies over the conduction edge or within 0.3 eV of it, so in a larger cell the band may take its electrons.", "Its H is bonded as at charge +1, and metals nearby trap the two further electrons. Except in Ga-rich films with no In, such forms nearly always lie over their site's form at +1 in HSE06, even with the Fermi level at the conduction edge."], "nuclei": [{"nucleus": "²H of atom 168", "is": "a hydroxyl's H", "neighbours_(and_how_many_O_each_metal_has)": "nearest O at 0.983 and 1.90 Å; its O has In at 2.13 Å (5 O), In at 2.16 Å (5 O)", "C_Q_MHz": {"r²SCAN": 0.243, "LAK": 0.242, "HSE06": 0.245}, "η": {"r²SCAN": 0.06, "LAK": 0.06, "HSE06": 0.06}}, {"nucleus": "¹⁷O of atom 117", "is": "a hydroxyl's O", "neighbours_(and_how_many_O_each_metal_has)": "In at 2.13 Å (5 O), In at 2.16 Å (5 O); H at 0.983 Å", "from_the_defect_Å": 0.98, "in_the_perfect_film": "In at 2.05 Å (6 O), In at 2.06 Å (5 O), In at 2.07 Å (5 O)", "moved_from_there_Å": 0.34, "in_the_perfect_film_in_r²SCAN": {"C_Q_MHz": 5.48, "η": 0.34}, "C_Q_MHz": {"r²SCAN": -5.15, "LAK": -5.45, "HSE06": -5.18}, "η": {"r²SCAN": 0.57, "LAK": 0.51, "HSE06": 0.64}}, {"nucleus": "¹¹⁵In of atom 12", "is": "a metal with a share of the trapped electrons", "neighbours": "O at 2.15, 2.17 and 2.26 Å; nearest metal Zn at 2.52 Å", "from_the_defect_Å": 2.68, "in_the_perfect_film": "O at 2.05, 2.10, 2.19, 2.26, 2.39 and 2.46 Å; nearest metal Ga at 3.12 Å", "moved_from_there_Å": 1.41, "s_electrons_gained_in_r²SCAN": 0.21, "in_the_perfect_film_in_r²SCAN": {"C_Q_MHz": -342, "η": 0.68}, "C_Q_MHz": {"r²SCAN": -297, "LAK": -311, "HSE06": -317}, "η": {"r²SCAN": 0.86, "LAK": 0.81, "HSE06": 0.84}}, {"nucleus": "⁶⁷Zn of atom 68", "is": "a metal with a share of the trapped electrons", "neighbours": "O at 1.91, 1.97 and 2.05 Å; nearest metal In at 2.52 Å", "from_the_defect_Å": 4.36, "in_the_perfect_film": "O at 1.95, 1.97, 2.03 and 2.07 Å; nearest metal In at 3.10 Å", "moved_from_there_Å": 0.62, "s_electrons_gained_in_r²SCAN": 0.1, "in_the_perfect_film_in_r²SCAN": {"C_Q_MHz": -17.3, "η": 0.97}, "C_Q_MHz": {"r²SCAN": -17.0, "LAK": -17.2, "HSE06": -17.6}, "η": {"r²SCAN": 0.47, "LAK": 0.54, "HSE06": 0.58}}], "other_atoms_within_4_Å": {"columns": "the atom (and its neighbours), its distance from the defect in Å, C_Q in MHz in the perfect film in r²SCAN, the same here in r²SCAN, LAK and HSE06, and η here in r²SCAN", "rows": ["O 115 (In3, was In4) 1.90 -1.34 -1.37 -1.33 -1.41 0.15", "In 28 (5 O) 2.43 -216 -255 -251 -268 0.28", "O 70 (In2Zn) 2.44 -5.18 -5.07 -4.70 -5.36 0.92", "In 3 (5 O) 2.68 -181 257 255 271 0.43", "O 98 (In3Ga) 2.74 2.30 -2.16 -2.06 -2.17 0.61", "O 86 (In2Ga) 2.86 4.52 -4.49 -4.21 -4.67 0.90", "In 41 (5 O) 2.98 208 212 210 221 0.23", "Ga 54 (4 O) 3.21 21.7 -19.7 -19.8 -20.6 0.92", "O 158 (In2Ga, was In3Ga) 3.23 3.65 5.89 5.52 6.15 0.10", "In 18 (6 O) 3.29 -213 -265 -263 -279 0.49", "O 100 (In3) 3.43 3.10 3.62 3.33 3.85 0.70", "In 23 (6 O) 3.69 189 280 279 291 0.55", "O 136 (InGaZn, was In2GaZn) 3.77 4.40 -4.22 -4.01 -4.56 0.97", "O 85 (In3Zn) 3.78 -2.98 -2.76 -2.50 -2.97 0.21", "O 124 (In3Zn) 3.81 1.55 1.88 1.87 1.91 0.50", "O 108 (In2Ga2, was In2Ga) 3.81 -4.07 2.42 2.33 2.35 0.54", "O 103 (In3Zn) 3.89 4.86 4.48 4.04 4.76 0.15", "O 155 (In4, was In3) 3.95 3.91 3.05 2.79 3.27 0.95"]}, "run_times": ["r²SCAN ground state, with core levels and field gradients, in VASP, 2 runs (168 to 169 atoms): 780 to 1,169 s each on 16 vCPUs (AMD EPYC).", "LAK ground state, with core levels and field gradients, in VASP (169 atoms): 630 s on 16 vCPUs (Intel Xeon).", "HSE06 ground state, with core levels and field gradients, in VASP (169 atoms): 3,775 s on 16 vCPUs (AMD EPYC)."]}